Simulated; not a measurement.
{"formula": "Ag3AsO4", "space_group": "R3c", "property": "Seebeck coefficient against doping and temperature", "of": {"carriers": "holes"}, "method": {"name": "Boltzmann equation at a constant relaxation time, on HSE06's bands with spin–orbit coupling, as our own script fitted them to its levels and r²SCAN's", "program": "The DFT code and BoltzTraP2 26.3.1", "known_error": "In our tests on 16 doped crystals with gaps under 1 eV in r²SCAN, it missed 66 measured coefficients by 20 μV/K in the median, and nine in ten by under 70."}, "notes": ["BoltzTraP2 interpolated the bands from 123 k-points that symmetry leaves distinct, and misses further points near the edges by about 2 meV.", "Each mass is that of one parabolic band with as many holes and the same conductivity or Seebeck coefficient.", "The values without an axis are for grains of all orientations side by side.", "While one sign of carrier conducts, the coefficient depends on how the relaxation time changes with energy, and not on its length. The second set of values has scattering in proportion to the density of states, which in doped crystals missed measurements by more, nearly always falling short, and sometimes had the wrong sign.", "Doping only moves the Fermi level in the static crystal's bands, which is crude at 10²¹ per cm³. Phonon drag and polarons are left out, and whether the crystal can be so doped or so heated isn't calculated.", "The remaining notes are on the crystal's structure and ground state.", "r²SCAN puts Cu's and Ag's filled d levels too high, so such a compound's gap is typically 0.8 to 1.5 eV too narrow, and can close."], "caution": "Some of these results are doubtful; see the notes after them.", "structure": {"cell": {"a": 8.695, "c": 10.609}, "sites": [["Ag", "18b", 0.0305, 0.2667, 0], ["As", "6a", 0, 0, 0.237], ["O", "6a", 0, 0, 0.396], ["O", "18b", 0.2123, 0.0951, 0.1814]], "relaxed_in": "r²SCAN", "starting_structure": "a calculated one from the Alexandria database"}, "values": {"net_doping_per_cm3": [1e+18, 1e+19, 1e+20, 1e+21], "seebeck_coefficient_microvolt_per_K": {"300 K": [693, 495, 299, 119], "600 K": [768, 570, 372, 178], "900 K": [786, 607, 409, 212]}, "seebeck_coefficient_with_scattering_by_density_of_states_microvolt_per_K": {"300 K": [635, 437, 242, 65], "600 K": [717, 519, 321, 130], "900 K": [141, 561, 372, 179]}, "seebeck_coefficient_by_axis_microvolt_per_K": {"a": {"300 K": [692, 494, 298, 119], "600 K": [766, 568, 370, 176], "900 K": [785, 604, 406, 208]}, "c": {"300 K": [694, 496, 300, 121], "600 K": [771, 573, 375, 182], "900 K": [790, 612, 414, 218]}}, "conductivity_over_relaxation_time_1e18_per_ohm_m_s": {"300 K": [0.013, 0.13, 1.3, 11], "600 K": [0.0086, 0.086, 0.85, 7.5], "900 K": [0.0062, 0.061, 0.6, 5.5]}, "conductivity_over_relaxation_time_by_axis_1e18_per_ohm_m_s": {"a": {"300 K": [0.013, 0.13, 1.3, 11], "600 K": [0.0086, 0.086, 0.85, 7.5], "900 K": [0.0061, 0.061, 0.6, 5.4]}, "c": {"300 K": [0.012, 0.12, 1.2, 11], "600 K": [0.0086, 0.086, 0.85, 7.5], "900 K": [0.0063, 0.062, 0.62, 5.6]}}, "undoped_seebeck_coefficient_microvolt_per_K": {"900 K": -662}, "undoped_seebeck_coefficient_with_scattering_by_density_of_states_microvolt_per_K": {"900 K": -760}, "undoped_seebeck_coefficient_by_axis_microvolt_per_K": {"a": {"900 K": -653}, "c": {"900 K": -676}}, "undoped_conductivity_over_relaxation_time_1e18_per_ohm_m_s": {"900 K": 0.0023}, "undoped_conductivity_over_relaxation_time_by_axis_1e18_per_ohm_m_s": {"a": {"900 K": 0.0021}, "c": {"900 K": 0.0026}}, "undoped_carriers_of_each_sign_per_cm3": {"900 K": 2.9e+16}, "fermi_level_below_the_valence_band_top_eV": {"300 K": [-0.15, -0.09, -0.02, 0.06], "600 K": [-0.36, -0.24, -0.12, 0.01], "900 K": [-0.59, -0.41, -0.23, -0.04]}, "conductivity_mass_in_electron_masses": {"300 K": [2.2, 2.2, 2.3, 2.6], "600 K": [3.3, 3.3, 3.3, 3.8], "900 K": [4.6, 4.6, 4.7, 5.1]}, "seebeck_mass_in_electron_masses": {"300 K": [4.7, 4.7, 4.7, 4.5], "600 K": [4.2, 4.2, 4.2, 3.9], "900 K": [3.7, 3.7, 3.7, 3.5]}, "highest_power_factor_over_relaxation_time_1e10_W_per_m_K2_s": {"300 K": 17, "600 K": 24, "900 K": 25}, "doping_at_that_power_factor_per_cm3": {"300 K": 6e+20, "600 K": 9e+20, "900 K": 1e+21}, "seebeck_coefficient_at_that_power_factor_microvolt_per_K": {"300 K": 161, "600 K": 187, "900 K": 212}, "gap_of_these_bands_eV": 1.4}, "ground_state": {"method": "r²SCAN", "program": "dft", "energy_above_hull_meV_per_atom": 7, "magnetic_order": "none"}, "notes_on_the_results": {"notes": ["The bands are r²SCAN's, corrected by a fit to HSE06's own levels at 36 k-points. Near the edges the fit misses a point that is left out of it by about 3 meV, on average.", "The bands have a gap of 1.40 eV, against a gap of 0.37 eV in r²SCAN with spin–orbit coupling.", "Within 0.3 eV of their top, the valence bands have maxima at the zone-boundary point k = (0.5, 0.5, 0) (3 valleys), at Γ (one valley, 0.12 eV lower), at Γ (one valley, 0.15 eV lower), at the zone-boundary point k = (0.5, 0, 0.5) (3 valleys, 0.17 eV lower) and further off at other points. Here k is in the reciprocal axes of the conventional cell. Valleys with a barrier of under 15 meV between them count as one.", "The undoped crystal's own electrons and holes change the coefficient by 10 μV/K or more up to 10¹⁸ per cm³ at 900 K, and the second set's often at heavier doping and lower temperature too. Those values hang on the gap, and on giving electrons and holes the same relaxation time.", "The undoped values hang on the gap, and the coefficient above all on the assumption that electrons and holes have the same relaxation time. At 900 K they hold only for a perfect crystal, since a real one's defects can outnumber so few carriers. At 900 K the coefficient can be tens of μV/K off, since the sums count no state over 18 kT from the Fermi level. At 300 and 600 K the gap is too wide for the sums to give them.", "The highest power factor is sought among the dopings of 10¹⁷ to 10²¹ per cm³ that give the coefficient the carriers' own sign, and leave the Fermi level within 0.5 eV of the gap. At 900 K it is still rising at one of those limits.", "The remaining notes are on the crystal's structure and ground state.", "The crystal lies 7 meV per atom above another structure of this formula, one built by analogy with a form of Ag₃VO₄, in space group C2/c."]}, "run_times": {"this_property": ["r²SCAN+SOC single point with band energies, 6 runs (16 atoms, 108 k-points): from 15 s (bands at 18 k-points) to 72 s (bands at 54 k-points) on 16 vCPUs (Intel Xeon), summing to 3.7 min.", "Gaussian-process model of a hybrid's correction to the bands, 3 runs: 1 s each on 4 vCPUs (AMD EPYC), summing to 3 s.", "HSE06+SOC single point with band energies, 5 runs (16 atoms, 3×3×3 k-mesh, bands at 6 k-points, light settings): 3.1 to 7.6 min each on 32 vCPUs (Intel Xeon), summing to 23 min.", "BoltzTraP2, band interpolation and Boltzmann transport (16 atoms, 16 bands, 123 irreducible k-points): 5 s on 4 vCPUs (AMD EPYC).", "BoltzTraP2, band interpolation and search for valleys (16 atoms, 16 bands, 123 irreducible k-points): 3 s on 4 vCPUs (AMD EPYC).", "Together these used 13 vCPU-hours."]}}